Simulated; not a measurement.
{"formula": "CaAl9ZrO15(BO3)", "space_group": "P6_3/m", "property": "orbital make-up of the electronic states", "method": {"name": "r²SCAN, with Löwdin's projections of the states", "program": "our DFT code", "known_error": "In our tests on 61 crystals, our DFT code and VASP agreed within 0.05 eV on a centre and 1 point on a share nine times in ten, but another choice of orbitals often changes a share by 10 to 60% of itself, and typically moves a centre by 0.1 eV, or by 0.3 for an early metal's d and 0.7 for a metal's p."}, "notes": ["Our DFT code projects the states on free atoms' orbitals, made orthogonal by Löwdin's method, and our own script averages over energy, so counts and shares are approximate.", "A shell's centre is the mean energy of the middle 80% of its filled states, over all its element's atoms, and its marks are the means around their 10% and 90% points. Its count includes its share of the bonds, so a formally empty shell has one too.", "What a shell has below the lowest energy that is counted, as in the 2s bands of N, O and F, is left out, so its count can be short.", "Energies are from the valence-band top, and states are counted down to −12 eV. A shell may have gaps between its marks, so its centre is a mean and needn't be a level. Weight in a distant band can pull a mark far out, and the centre too.", "The shares of the highest filled and the lowest empty state are means over any states that are degenerate with them. Those within 0.3 eV can differ, since a flatter band nearby can outweigh that state.", "The rest of the states lies in shells that aren't named, such as most elements' outer s, or in no orbital, as between the atoms. Most metals' empty p shells aren't projected on, so their neighbours' counts and shares take in part of that weight.", "The empty d shell of Ca is projected on for the shares, and not for the counts.", "The d shell of Ca is wide enough to take in part of the neighbours' states, so its weight in the filled states can be too high.", "The remaining notes are on the crystal's structure and ground state.", "The gap in r²SCAN is typically 20 to 30% too narrow, by our tests."], "structure": {"cell": {"a": 8.723, "c": 8.463}, "sites": [["Ca", "2b", 0, 0, 0], ["Al", "6h", 0.005, 0.3371, 0.25], ["Al", "12i", 0.0182, 0.3614, 0.5782], ["Zr", "2c", "1/3", "2/3", 0.25], ["B", "2d", "2/3", "1/3", 0.25], ["O", "6h", 0.1098, 0.781, 0.25], ["O", "6h", 0.5525, 0.3987, 0.25], ["O", "12i", 0.1071, 0.8071, 0.5821], ["O", "12i", 0.118, 0.5229, 0.0927]], "relaxed_in": "r²SCAN", "starting_structure": "a calculated one from the Materials Project"}, "values": {"filled_shells": {"Al 3p": {"electrons_per_atom": 0.7, "centre_eV": -3.59, "lower_mark_eV": -5.7, "upper_mark_eV": -1.6}, "Zr 4d": {"electrons_per_atom": 1.8, "centre_eV": -3.25, "lower_mark_eV": -5.5, "upper_mark_eV": -1.1}, "B 2p": {"electrons_per_atom": 1.0, "centre_eV": -5.31, "lower_mark_eV": -6.5, "upper_mark_eV": -2.3}, "O 2p": {"electrons_per_atom": 5.1, "centre_eV": -2.45, "lower_mark_eV": -5.5, "upper_mark_eV": -0.5}}, "shares_within_0.3_eV_of_the_valence_band_top_percent": {"O 2p": 96, "Al 3p": 1, "Zr 4d": 1, "the rest": 2}, "shares_within_0.3_eV_of_the_conduction_band_bottom_percent": {"Ca 3d": 52, "Zr 4d": 11, "O 2p": 7, "Al 3p": 5, "the rest": 24}, "shares_of_the_highest_filled_state_percent": {"O 2p": 97, "Al 3p": 1, "Ca 3d": 1, "the rest": 1}, "shares_of_the_lowest_empty_state_percent": {"Ca 3d": 48, "Zr 4d": 10, "O 2p": 5, "Al 3p": 3, "the rest": 35}}, "ground_state": {"method": "r²SCAN", "program": "our DFT code", "energy_above_hull_meV_per_atom": 0, "magnetic_order": "none"}, "notes_on_the_results": {"notes": ["The remaining notes are on the crystal's structure and ground state.", "The crystal's relaxation began in space group P6_3 with 60 atoms in the primitive cell, and ended within 0.03 Å of the higher symmetry of space group P6_3/m."]}, "run_times": {"this_property": ["Our DFT code, r²SCAN single point with density of states, 2 runs (60 atoms, 48 k-points, 448-point k-mesh for the density of states): 58 to 62 s each on 16 vCPUs (AMD EPYC).", "Of these, the runs added for the analysis of the shells (methods run: r²SCAN) used 17 vCPU-minutes.", "Of these, the runs added for the analysis of the band edges (methods run: r²SCAN) used 15 vCPU-minutes.", "A calculation may also rest on runs that weren't added for it."]}}